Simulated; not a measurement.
{"material": "rutile TiO₂ with 2 Al for Ti and 1 O vacancy in 16 formula units, in the lowest arrangement found, as a (100) film at +2% biaxial strain", "wanted": "its permittivity, soft modes and gap, as a capacitor's dielectric", "series": ["rutile TiO₂ with 2 Al for Ti and 1 O vacancy in 16 formula units, in the lowest arrangement found, as a (hkl) film at +2% biaxial strain: the film's plane changes", "rutile TiO₂ with 2 Al for Ti and 1 O vacancy in 16 formula units, in the lowest arrangement found, as a (100) film under biaxial strain: the strain changes", "rutile TiO₂ with n times 2 Al for Ti and 1 O vacancy, in the lowest arrangement found, as a (100) film at +2% biaxial strain: the share changes"], "method": "Plane-wave PAW DFT in VASP 6.6.1 (a patched build, r10), at 0 K and without spin, in a neutral periodic cell, Ti₁₄Al₂O₃₁. It has a cutoff of 600 eV, mostly the GW potentials, a correction for Pulay stress, and 8 k-points, moved a quarter of a step off Γ. The learned potential PET-MAD relaxed all 44 distinct arrangements of the added and missing atoms, and the film keeps the stress-free cell's. It then searched for distortions from 33 shaken starts, and PBEsol relaxed its lowest 2 minima and went on from the lowest. The arrangements had two searches, of which the second and longer favoured symmetric ones, and replaced the first only if PBEsol put it 3 meV per formula unit lower. Each functional relaxed the atoms and the lattice itself, and went on downhill wherever a vibration at Γ was unstable, alone or with a strain, whose stiffness was taken from the learned potential. So only distortions with this cell's period were tried. The film is a bulk cell with no surfaces, which can stretch and shear out of its plane. Its strain is counted from the stress-free cell's lattice in the same functional, with the shear that its dopants' order gives it, and is positive in tension. Force constants are by central differences: along all 138 directions in PBEsol, and along the soft and polar ones (17 in r²SCAN+rVV10 and 20 in the LDA) in the others, with PBEsol's between the rest. Optical permittivities and Born charges are by perturbation theory, which VASP doesn't have for meta-GGAs. So each permittivity that is labelled r²SCAN+rVV10 has that functional's structure and forces, but PBEsol's optical part and Born charges on that structure. For fields of 1 MV/cm, the atoms are relaxed at fixed strain under the field's forces on their zero-field Born charges, with the symmetry that the field leaves. Gaps are on a finer mesh through Γ. A hybrid's is for the r²SCAN+rVV10 structure, as PBEsol's gap there plus the hybrid's change from it on a coarse mesh. The dielectric-dependent hybrid is PBE0 with its share of exact exchange set to 1 over PBEsol's mean optical permittivity there.", "definitions": "Permittivities are relative and at fixed strain, for one domain with classical ions at 0 K, and have no part from moving walls, hopping defects or carriers. a, b and c are the conventional axes of the ideal rutile structure, as this cell deforms them. Where it shears them, values along a, b and c are along the three perpendicular directions that lie nearest to them. A mean is a third of the trace. A numerical range is for every force constant being 0.1 eV/Å² stiffer or softer, and a permittivity is given as over a value where a direction that carries a dipole is too flat to resolve. The permittivity between two fields is the change in electric displacement over the change in field, each applied to the relaxed cell. An axis's soft mode is the lowest transverse vibration that gives at least a tenth of the ions' permittivity along it, or else the one that gives most. Where several give about a tenth, a slight change in the forces can change which that is. Even with no strain, a film's plane can split equal vibrations, and so their share. A negative frequency is an imaginary one. A polar distortion is one that allows a polarisation which the ions on their ideal sites wouldn't, and may be only a dopant's off-centring. Shifts are from the nearest ideal sites, less the anions' mean shift. Their polarisation has no part from the electrons, and includes that of the atoms that move around a dopant or vacancy, which isn't ferroelectricity. Space groups hold within 0.012 Å, and coordinations are Hoppe's effective ones. A cell's framework is the bonds of the cations on Ti's sites, up to 1.3 times each one's mean length. The cell counts as its phase while it keeps most of the ideal framework's bonds, gains few others, and keeps roughly its shape, so it may be tilted, distorted, or rebuilt around a dopant.", "known_errors": ["Against measurements, where the first method is judged by marks that were set beforehand. In these checks alone, a cell with any polar distortion counts as having a 1/ε of 0, since none of the measured crystals is ferroelectric.", "1/ε of rutile, anatase, SnO₂ and GeO₂ at room temperature, in r²SCAN+rVV10, PBEsol and the LDA: 7 values are off by a mean 27%, 31% and 21%, or with signs −23%, −31% and −19% (mark 20%). That misses.", "1/ε of rutile, titanates and BaZrO₃ under 50 K, in r²SCAN+rVV10, PBEsol and the LDA: 6 values are off by a mean 32%, 49% and 31%, or with signs −27%, −49% and −2.7% (mark 20%). That misses.", "1/ε between undoped oxides or their axes, in r²SCAN+rVV10, PBEsol and the LDA: 20 changes are off by 23%, 24% and 26% of their mean size (mark 50%); the sign is right in 20, 20 and 20 of 20 (mark 80%). That passes. Scored again afterwards, with each polar cell's own permittivity: 20 changes are off by 24%, 26% and 26% of their mean size; the sign is right in 20, 19 and 20 of 20.", "1/ε with doping or alloying, in rutile, perovskites and MgO, where Al in rutile has only a sign, in r²SCAN+rVV10, PBEsol and the LDA: 7 changes are off by 132%, 122% and 136% of their mean size (mark 50%); the sign is right in 8, 5 and 7 of 10 (mark 80%). That misses. Scored again afterwards, with each polar cell's own permittivity: 7 changes are off by 62%, 72% and 63% of their mean size; the sign is right in 8, 6 and 7 of 10.", "Anatase's soft mode under strain, with no measurement on strained rutile, in r²SCAN+rVV10, PBEsol and the LDA: 3 changes are off by 113%, 121% and 62% of their mean size (mark 50%); the sign is right in 3, 3 and 3 of 3 (mark 100%). That misses.", "SrTiO₃'s permittivity between ±1 MV/cm at room temperature, from a fit that is probably extrapolated, and which of two directions in rutile a field lowers more, in r²SCAN+rVV10, PBEsol and the LDA: 1 value is off by 39%, 54% and 17%, or with signs 39%, 54% and 17% (mark 30%); the sign is right in 1, 1 and 1 of 1 (mark 100%). That misses.", "Undoped oxides' soft modes at room temperature, in r²SCAN+rVV10, PBEsol and the LDA: 11 values are off by a mean 17%, 27% and 15%, or with signs −14%, −27% and −9% (mark 15%). That misses.", "Lattice constants from rutile to RuO₂, IrO₂ and SnO₂, in r²SCAN+rVV10, PBEsol and the LDA: 6 changes are off by 10%, 17% and 16% of their mean size (mark 20%); the sign is right in 6, 6 and 6 of 6 (mark 100%). That passes.", "Undoped oxides' lattice constants at room temperature, in r²SCAN+rVV10, PBEsol and the LDA: 12 values are off by a mean 0.2%, 0.3% and 1.2%, or with signs −0.2%, −0.3% and −1.2% (mark 0.5%). That passes.", "Undoped oxides' optical permittivity, which for the first method is PBEsol's on its structure, in r²SCAN+rVV10, PBEsol and the LDA: 7 values are off by a mean 15%, 16% and 15%, or with signs 15%, 16% and 15% (mark 10%). That misses.", "Undoped oxides' gaps, mostly optical ones, in HSE06, the dielectric-dependent hybrid, r²SCAN+rVV10, PBEsol and the LDA: 18 values are off by a mean 8%, 6%, 29%, 42% and 40%, or with signs −2.6%, 3.0%, −29%, −42% and −40% (mark 10%); 11 changes are off by 38%, 20%, 38%, 48% and 43% of their mean size (mark 50%); the sign is right in 10, 11, 10, 9 and 10 of 11 (mark 80%). That passes.", "Undoped rutile TiO₂ is much too soft here. Its permittivity in r²SCAN+rVV10 is about 270 along a and 440 along c, against a measured 90 and 167 at room temperature, and 115 and 251 at 4 K (Samara and Peercy). So it probably turns polar too readily with strain or dopants. In PBEsol even the stress-free crystal distorts, by its vibration at (½, ½, ¼), which the real one doesn't.", "A ferroelectric cell's permittivity is that of one frozen domain. So a dopant or strain that makes it more polar can lower it here, and yet raise it at room temperature, by bringing the Curie point nearer. No such permittivity has a check against measurements.", "A finer k-mesh moved a soft mode's force constant by up to 0.1 eV/Å² in rutile, anatase and SrTiO₃, which is about 3% of a permittivity of 100, and 30% of one of 1,000. Equivalent axes can differ by as much. Four cases were repeated whole on finer meshes, which moved their gaps by under 1%.", "In the first 63 repeats in Quantum ESPRESSO, with other potentials, PBEsol's 1/ε differed by a median 3%. Soft crystals differed more: KTaO₃'s permittivity was about 330 here and 2,500 there, and BaO's 109 and 75.", "A doped cell is one arrangement, and not an average over them. So the arrangement, and the cell's shape, can decide the sign of a change, and of a trend with the share.", "The learned potential slightly favours polar forms. Of the first 135 cells that were searched again from another seed, two ended lower, by 1 and 4 meV per formula unit. "], "doubts": ["Some of these results are doubtful; see the notes after them."], "static_permittivity_normal_to_the_film": {"r²SCAN+rVV10": 80.4, "PBEsol": 76.7, "LDA": 75.1}, "static_permittivity_along_a_b_c": {"r²SCAN+rVV10": [80.7, 99.8, 123], "PBEsol": [76.9, 95.9, 90.1], "LDA": [75.4, 94.0, 165]}, "mean_static_permittivity": {"r²SCAN+rVV10": 101, "PBEsol": 87.6, "LDA": 111}, "principal_static_permittivities": {"r²SCAN+rVV10": [69.7, 105, 128], "PBEsol": [73.0, 90.2, 99.6], "LDA": [67.4, 102, 165]}, "optical_permittivity_along_a_b_c": {"PBEsol on the r²SCAN+rVV10 structure": [6.1, 6.36, 7.47], "PBEsol": [6.02, 6.26, 7.3], "LDA": [6.16, 6.43, 7.59]}, "normal to the film": {"static_permittivity's_numerical_range": {"r²SCAN+rVV10": [76.9, 84.4], "PBEsol": [73.6, 80.2], "LDA": [72.2, 78.5]}, "permittivity_between_fields_of_±1_MV_per_cm": {"r²SCAN+rVV10": 81.1, "PBEsol": 77.6, "LDA": 75.6}, "polarisation_gained_in_each_field_uC_per_cm2": {"r²SCAN+rVV10": [6.96, 7.23], "PBEsol": [6.75, 6.82], "LDA": [6.47, 6.73]}, "energy_stored_in_each_field_J_per_cm3": {"r²SCAN+rVV10": [3.45, 3.64], "PBEsol": [3.37, 3.42], "LDA": [3.21, 3.39]}}, "soft_mode_along_a_b_c_per_cm": {"r²SCAN+rVV10": [85, 85, 103], "PBEsol": [90, 85, 142], "LDA": [86, 86, 92]}, "its_share_of_the_ions'_permittivity": {"r²SCAN+rVV10": [0.19, 0.36, 0.26], "PBEsol": [0.12, 0.17, 0.3], "LDA": [0.19, 0.33, 0.31]}, "the_cell's_lowest_and_highest_optical_vibration_per_cm": {"PBEsol": [80, 868]}, "gap_eV": {"r²SCAN+rVV10": 2.41, "PBEsol": 2.08, "LDA": 1.99, "HSE06": 3.6, "dielectric-dependent hybrid": 3.4}, "dielectric-dependent_hybrid's_share_of_exact_exchange": 0.15, "space_group": {"r²SCAN+rVV10": "P1, with a polar distortion", "PBEsol": "P1, with a polar distortion", "LDA": "P1, with a polar distortion"}, "a_b_c_A": {"r²SCAN+rVV10": [4.467, 4.66, 3.0], "PBEsol": [4.48, 4.672, 2.992], "LDA": [4.429, 4.627, 2.971]}, "angles_deg": {"r²SCAN+rVV10": [90.0, 90.0, 88.9], "PBEsol": [90.0, 90.0, 88.9], "LDA": [90.0, 90.0, 89.0]}, "volume_per_formula_unit_A3": {"r²SCAN+rVV10": 31.21, "PBEsol": 31.3, "LDA": 30.43}, "mean_polar_shift_of_Ti_along_a_b_c_A": {"r²SCAN+rVV10": [0.036, 0.039, 0.059], "PBEsol": [0.038, 0.043, 0.077], "LDA": [0.035, 0.039, 0.05]}, "polarisation_of_the_ions'_shifts_by_formal_charges_uC_per_cm2": {"r²SCAN+rVV10": 13.7, "PBEsol": 16.6, "LDA": 12.6}, "as_a_film": {"normal_along_a_b_c": [1.0, -0.01, 0.0], "mean_stress_in_the_plane_GPa": {"r²SCAN+rVV10": 6.2, "PBEsol": 5.7, "LDA": 6.2}, "energy_over_the_stress-free_cell_meV_per_formula_unit": {"r²SCAN+rVV10": 24.4, "PBEsol": 22.0, "LDA": 23.7}}, "what_explains_them_in_r²SCAN+rVV10": {"by_element": {"Al": {"mean_bond_A": 1.916, "shortest_bond_A": 1.886, "coordination": 6.0, "largest_shift_A": 0.07, "mean_PBEsol_born_charge_along_a_b_c_e": [3.88, 4.01, 3.5]}, "Ti": {"mean_bond_A": 1.943, "shortest_bond_A": 1.76, "coordination": 5.5, "largest_shift_A": 0.4, "mean_PBEsol_born_charge_along_a_b_c_e": [5.32, 5.62, 6.84]}, "O": {"largest_shift_A": 0.18, "mean_PBEsol_born_charge_along_a_b_c_e": [-2.65, -2.8, -3.32]}}, "framework's_bonds": {"ideal": 93, "lost": 0, "new": 0}, "cations_on_the_sites_beside_each_anion_vacancy": ["Ti Ti Ti"], "valence_edge": {"over_the_mean_potential_at_the_oxygen_cores_eV": 122.7, "elements'_shares": {"O": 0.98}}, "conduction_edge": {"over_the_mean_potential_at_the_oxygen_cores_eV": 125.12, "elements'_shares": {"Ti": 0.95}}}, "changes": {"from": "rutile TiO₂ with 2 Al for Ti and 1 O vacancy in 16 formula units, in the lowest arrangement found, as a (100) film at 0% biaxial strain", "1000 over the static permittivity normal to the film": {"r²SCAN+rVV10": 1.9, "PBEsol": 4.2, "LDA": 0.9, "methods_agree_on_the_sign": "yes"}, "1000 over the mean static permittivity": {"r²SCAN+rVV10": 7.3, "PBEsol": 5.5, "LDA": 4.0, "methods_agree_on_the_sign": "yes"}, "the permittivity between fields of ±1 MV/cm normal to the film": {"r²SCAN+rVV10": -6.0, "PBEsol": -29.4, "LDA": -1.1, "methods_agree_on_the_sign": "too close to tell"}, "the gap, in eV": {"r²SCAN+rVV10": 0.1, "PBEsol": 0.07, "LDA": 0.06, "HSE06": 0.09, "dielectric-dependent hybrid": 0.1, "methods_agree_on_the_sign": "yes"}}, "r²SCAN+rVV10_structure": {"cell_A": [[4.511, 4.7, 5.999], [4.511, 4.7, -6.0], [-4.423, 4.619, -5.999]], "fractional_positions": {"Al": "0.1224 0.3673 0.0007; 0.3652 0.1243 0.0014", "Ti": "0.0082 0.0107 0.9998; 0.1277 0.8687 0.4957; 0.0109 0.4833 0.5130; 0.3770 0.6178 0.4960; 0.2541 0.2401 0.4980; 0.6324 0.3643 0.5041; 0.5005 0.9933 0.4923; 0.8811 0.1148 0.5042; 0.2705 0.7615 0.0012; 0.6288 0.9203 0.9980; 0.4702 0.4751 0.9970; 0.9151 0.6333 0.9993; 0.7605 0.2713 0.0012; 0.7548 0.7394 0.5010", "O": "0.0916 0.0993 0.4938; 0.2180 0.2711 0.7011; 0.4677 0.0177 0.7037; 0.0235 0.4764 0.2999; 0.1100 0.5941 0.9933; 0.2758 0.2256 0.3018; 0.1513 0.1479 0.0069; 0.3321 0.3424 0.9930; 0.5840 0.1204 0.9933; 0.0294 0.9720 0.8067; 0.2897 0.7262 0.8063; 0.1534 0.6473 0.5080; 0.3373 0.8532 0.4861; 0.5298 0.4859 0.8060; 0.2166 0.7717 0.1933; 0.4029 0.3975 0.5060; 0.5911 0.5999 0.4937; 0.7762 0.2253 0.8068; 0.4789 0.5282 0.1914; 0.6520 0.1489 0.5053; 0.8452 0.3466 0.5004; 0.7172 0.2897 0.1918; 0.9625 0.0261 0.1933; 0.7170 0.7690 0.7037; 0.9681 0.5211 0.6990; 0.5238 0.9777 0.3009; 0.4052 0.9085 0.0070; 0.7708 0.7280 0.2984; 0.8337 0.8437 0.9938; 0.9123 0.4019 0.0068; 0.9011 0.8990 0.5058"}}, "notes_on_the_results": {"doubts": ["In r²SCAN+rVV10, PBEsol and the LDA the cell is polar, so its permittivity may be a frozen ferroelectric's, and far from that at room temperature."]}, "run_times": ["a search with the learned potential PET-MAD, 2 runs (47 atoms): 282 to 302 s each on 16 vCPUs (AMD EPYC).", "a search with the learned potential PET-MAD (47 atoms): 489 s on 32 vCPUs (AMD EPYC).", "PBEsol relaxation in VASP, 8 runs (47 atoms): 295 to 1,094 s each on 32 vCPUs (AMD EPYC, Intel Xeon).", "PBEsol forces on displaced atoms in VASP, 36 runs (47 atoms): 895 to 3,887 s each on 32 vCPUs (AMD EPYC, Intel Xeon).", "r²SCAN+rVV10 relaxation in VASP, 4 runs (47 atoms): 1,027 to 1,825 s each on 32 vCPUs (AMD EPYC, Intel Xeon).", "PBEsol permittivity and Born charges by perturbation theory in VASP, 3 runs (47 atoms): 3,269 to 4,740 s each on 32 vCPUs (AMD EPYC, Intel Xeon).", "r²SCAN+rVV10 forces on displaced atoms in VASP, 16 runs (47 atoms): 873 to 1,734 s each on 32 vCPUs (AMD EPYC, Intel Xeon).", "r²SCAN+rVV10 relaxation under constant forces in VASP, 3 runs (47 atoms): 1,429 to 2,225 s each on 32 vCPUs (AMD EPYC).", "r²SCAN+rVV10 levels on a fine mesh in VASP (47 atoms): 802 s on 32 vCPUs (Intel Xeon).", "PBEsol relaxation under constant forces in VASP, 2 runs (47 atoms): 436 to 639 s each on 32 vCPUs (AMD EPYC, Intel Xeon).", "PBEsol levels on a fine mesh in VASP, 3 runs (47 atoms): 434 to 952 s each on 32 vCPUs (AMD EPYC, Intel Xeon).", "LDA relaxation in VASP, 2 runs (47 atoms): 715 to 993 s each on 32 vCPUs (AMD EPYC).", "LDA forces on displaced atoms in VASP, 8 runs (47 atoms): 428 to 1,333 s each on 32 vCPUs (AMD EPYC, Intel Xeon).", "LDA permittivity and Born charges by perturbation theory in VASP (47 atoms): 1,889 s on 32 vCPUs (AMD EPYC).", "LDA relaxation under constant forces in VASP, 2 runs (47 atoms): 424 to 603 s each on 32 vCPUs (AMD EPYC, Intel Xeon).", "LDA levels on a fine mesh in VASP (47 atoms): 686 s on 32 vCPUs (AMD EPYC).", "HSE06 single point in VASP, 2 runs (47 atoms): 1,545 to 1,633 s each on 32 vCPUs (AMD EPYC, Intel Xeon).", "dielectric-dependent hybrid single point in VASP (47 atoms): 1,706 s on 32 vCPUs (AMD EPYC)."]}